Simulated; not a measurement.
{"formula": "Y2PtGa2", "space_group": "C2/m", "property": "electric field gradients and quadrupole couplings", "method": {"name": "r²SCAN", "program": "dft", "known_error": "These runs use's own PAW data, which differ from the ground state's."}, "notes": ["The gradients are for atoms at rest. Vzz is the tensor's principal value of largest size. A coupling is the size of eQVzz/h, for the isotope's tabulated quadrupole moment Q (Stone, IAEA, INDC(NDS)-0833, 2021). A site's number counts its element's sites in the structure's order.", "Spin–orbit coupling is left out, which can move the gradients at and beside Pt. In our tests it moved some heavy elements' by next to nothing, and Bi's in Bi₂Se₃ by over half.", "We haven't compared a gradient at Pt with measurement, so the known error doesn't cover it."], "caution": "Some of these results are doubtful; see the notes after them.", "structure": {"cell": {"a": 10.609, "b": 4.311, "c": 10.482, "beta": 116.99}, "sites": [["Y", "4i", 0.0088, 0, 0.329], ["Y", "4i", 0.1878, 0, 0.1169], ["Pt", "4i", 0.2741, 0, 0.662], ["Ga", "4i", 0.3543, 0, 0.4472], ["Ga", "4i", 0.4761, 0, 0.1111]], "relaxed_in": "r²SCAN", "starting_structure": "a calculated one from the Alexandria database"}, "values": {"sites": {"Y1": {"Vzz_1e21_V_per_m2": -3.27, "asymmetry": 0.56}, "Y2": {"Vzz_1e21_V_per_m2": -2.21, "asymmetry": 0.35}, "Pt": {"Vzz_1e21_V_per_m2": 21.4, "asymmetry": 0.25, "Vzz_axis": "towards a neighbouring Ga"}, "Ga1": {"Vzz_1e21_V_per_m2": -6.69, "asymmetry": 0.87, "isotope": "69Ga", "quadrupole_coupling_size_MHz": 27.6, "highest_NQR_line_MHz": 15.5}, "Ga2": {"Vzz_1e21_V_per_m2": 2.39, "asymmetry": 0.1, "isotope": "69Ga", "quadrupole_coupling_size_MHz": 9.89, "highest_NQR_line_MHz": 4.95}}}, "ground_state": {"method": "r²SCAN", "program": "dft", "energy_above_hull_meV_per_atom": 16, "magnetic_order": "none"}, "notes_on_the_results": {"notes": ["By Löwdin's projections in the DFT code, Pt's d orbitals hold 8.95 electrons, and dxy + dx²−y² − (dxz + dyz)/2 − dz² is −0.03, with z along the axis of Vzz. These counts move charge from anions to cations, so they compare only between sites with like neighbours, and to about 0.03 electron. A positive imbalance makes Vzz more positive, but uneven p orbitals, which aren't counted, often outweigh it.", "The gradient at Pt is what is left of large parts that cancel.", "At Y1, Y2, Ga1 and Ga2, a coarser mesh of k-points may change the gradient by up to a quarter, or by 0.04 × 10²¹ V/m² where it is small.", "Where the asymmetry is near 1, Vzz's sign and axis say little."]}, "run_times": {"this_property": ["r²SCAN single point with electric field gradients (10 atoms, 2,304 k-points): 63 s on 16 vCPUs (Intel Xeon).", "r²SCAN single point with electric field gradients on a coarser k-mesh as a check (10 atoms, 960 k-points): 2.0 min on 4 vCPUs (Intel Xeon).", "r²SCAN single point (10 atoms, 480 k-points): 19 s on 16 vCPUs (AMD EPYC).", "Together these used 30 vCPU-minutes."]}}